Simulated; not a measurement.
{"formula": "CaYbI4", "space_group": "P2/m", "property": "band gap", "method": {"name": "HSE06, without phonons or spin–orbit coupling, but for the values that name the coupling", "program": "dft", "known_error": "In our tests on two compounds of divalent ytterbium, HSE06's gap without spin–orbit coupling was 0.3 and 0.85 eV narrower than the measured one."}, "notes": ["The change that spin–orbit coupling makes to the gap is from HSE06 made self-consistent with it.", "HSE06 puts ytterbium's filled 4f levels too high, so a gap that starts from them is too narrow, and far too narrow with the coupling.", "Coordinates of k are in the reciprocal axes of the conventional cell.", "The remaining notes are on the crystal's structure and ground state.", "r²SCAN binds trivalent Yb too weakly, by about 0.6 eV for each Yb atom beyond its usual error, and divalent YbCl₂ by 0.4, in our tests against measurement.", "r²SCAN puts ytterbium's filled 4f states too high, so the real gap may be much wider than r²SCAN's.", "The ground state's two gaps alone don't show whether spin–orbit coupling has inverted the bands."], "structure": {"cell": {"a": 7.688, "b": 4.438, "c": 7.472, "beta": 110.06}, "sites": [["Ca", "1a", 0, 0, 0], ["Yb", "1e", 0.5, 0.5, 0], ["I", "2m", 0.2504, 0, 0.7467], ["I", "2n", 0.2527, 0.5, 0.2535]], "relaxed_in": "r²SCAN+rVV10", "starting_structure": "a calculated one from the Alexandria database"}, "values": {"band_gap_eV": 3.01, "gap_type": "direct", "valence_top_at": "Γ", "conduction_bottom_at": "Γ", "least_direct_gap_eV": 3.01, "band_gap_with_spin_orbit_eV": 2.4, "least_direct_gap_with_spin_orbit_eV": 2.4}, "ground_state": {"method": "r²SCAN+rVV10", "program": "dft", "energy_above_hull_meV_per_atom": 2, "band_gap_eV": 0.8, "band_gap_with_spin_orbit_eV": 0.3, "magnetic_order": "none"}, "notes_on_the_results": {"notes": ["The conduction bands are as low at the zone-boundary point k = (0.5, 0.5, −0.5), to within 0.01 eV."]}, "run_times": {"this_property": ["HSE06 single point with band energies, 3 runs (6 atoms): from 1.7 min (45 k-points, bands at 7 k-points) to 2.5 min (30 k-points, bands at 6 k-points) on 16 vCPUs (Intel Xeon), summing to 6.5 min.", "HSE06+SOC single point with band energies (6 atoms, 45 k-points, bands at 1 k-point): 10 min on 16 vCPUs (Intel Xeon).", "Together these used 4.4 vCPU-hours."]}}